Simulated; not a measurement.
{"material": "Be(0001) on TiSi₂(111) (C54 structure)", "family": "metal films on ceramics with which they would react", "design": {"metal": "Be(0001)", "substrate": "TiSi2(111)"}, "interface": "Be(0001) on TiSi₂(111) (C54 structure)", "metal_structure": "hcp", "model": "A clean film on a clean face, at 0 K. It is strained to a common cell with at least six of its atoms to a layer, and never to a smaller one or a multiple of that, even where the two lattices match, so it usually meets the face at many different sites. The work of adhesion is the work to part them, or twice the metal's surface energy if that is less. The contact angle follows from it by the Young–Dupré equation.", "method": "r²SCAN+rVV10 with PAW at 450 eV, in the DFT code. The learned potential PET-MAD searched for the face's reconstruction and the film's placing, and DFT relaxed the lowest that it found, with the ceramic's lower half held and the film's outer layers rigid. There is no dipole correction. Each material's crystal and surface energy, and an insulator's band edges, were calculated once beforehand, and aren't among this design's timed runs.", "check_against_measurements": {"summary": "This method failed its check. On 45 pairs that would react, changes in the work of adhesion were 1.3 J/m² from those of liquid drops, mostly read at second hand, where 0.45 was allowed and predicting none gives 0.94. Under half of the large changes had the right sign. The drops' works were divided by 0.78, for temperature. A real drop lies on the products of its reaction, while this film lies on the unreacted crystal. The angle was not scored, and the height and any barrier are unchecked.", "properties": {}}, "work_of_adhesion_J_per_m2": 1.94, "work_to_part_J_per_m2": 1.94, "work_to_part_before_sides_relax_J_per_m2": 2.6, "work_to_part_by_PET_MAD_J_per_m2": 1.55, "given_back_as_sides_relax_J_per_m2": {"film": 0.32, "ceramic": 0.33}, "contact_angle_degrees": 92, "metal_surface_energy_J_per_m2": 1.99, "ceramic_surface_energy_mean_of_both_faces_J_per_m2": 1.87, "first_layer_above_highest_ceramic_atom_angstrom": 1.53, "first_layer_to_nearest_ceramic_atom": {"Be–Si": {"least_angstrom": 2.11, "mean_angstrom": 2.35, "film_atoms": 15, "film_atoms_near_the_least": 12, "near_means_within_angstrom": 0.35}, "Be–Ti": {"least_angstrom": 2.57, "mean_angstrom": 2.99, "film_atoms": 15, "film_atoms_near_the_least": 8, "near_means_within_angstrom": 0.35}}, "in_the_top_angstrom_of_a_cell_of_the_bare_face": "2 Si and 1 Ti", "area_angstrom2": 67.4, "film_principal_strains": [0.0383, -0.022], "angle_as_laid_between_film_shortest_in_plane_bond_and_face_shortest_repeat_degrees": 23.9, "k_mesh": [5, 2, 1], "crystals": ["TiSi₂ is indexed in Fddd, with a = 4.771 Å, b = 8.210 Å, c = 8.514 Å, as DFT relaxed it. It started from the Crystallography Open Database's entry 1532210, which PET-MAD relaxed first."], "structure_relaxed_by_PET_MAD": {"cell_angstrom": [[-3.549, 4.73, 0.0], [-10.694, -4.73, 0.0], [0.0, 0.0, 28.254]], "elements": ["Si", "Si", "Si", "Si", "Si", "Si", "Ti", "Ti", "Ti", "Ti", "Ti", "Ti", "Si", "Si", "Si", "Si", "Si", "Si", "Si", "Si", "Si", "Si", "Si", "Si", "Ti", "Ti", "Ti", "Ti", "Ti", "Ti", "Si", "Si", "Si", "Si", "Si", "Si", "Si", "Si", "Si", "Si", "Si", "Si", "Ti", "Ti", "Ti", "Ti", "Ti", "Ti", "Si", "Si", "Si", "Si", "Si", "Si", "Be", "Be", "Be", "Be", "Be", "Be", "Be", "Be", "Be", "Be", "Be", "Be", "Be", "Be", "Be", "Be", "Be", "Be", "Be", "Be", "Be", "Be", "Be", "Be", "Be", "Be", "Be", "Be", "Be", "Be", "Be", "Be", "Be", "Be", "Be", "Be", "Be", "Be", "Be", "Be", "Be", "Be", "Be", "Be", "Be", "Be", "Be", "Be", "Be", "Be", "Be", "Be", "Be", "Be", "Be", "Be", "Be", "Be", "Be", "Be"], "positions_angstrom": [[-4.87, -2.09, 5.5], [-3.672, 2.64, 5.5], [-9.618, -2.09, 5.5], [-7.14, 0.714, 6.138], [-2.392, 0.714, 6.138], [-11.888, 0.714, 6.138], [-5.983, 2.984, 6.47], [-11.929, -1.746, 6.47], [-7.182, -1.746, 6.47], [-4.811, 0.208, 7.251], [-10.757, -4.522, 7.251], [-9.558, 0.208, 7.251], [-8.353, 2.415, 7.841], [-3.605, 2.415, 7.841], [-9.552, -2.315, 7.841], [-2.414, -0.378, 8.609], [-11.909, -0.378, 8.609], [-7.161, -0.378, 8.609], [-6.039, 1.83, 8.888], [-11.986, -2.9, 8.888], [-7.238, -2.9, 8.888], [-4.847, -0.939, 9.843], [-3.648, 3.791, 9.843], [-9.595, -0.939, 9.843], [-8.366, 1.25, 10.164], [-3.618, 1.25, 10.164], [-9.564, -3.48, 10.164], [-6.002, 3.173, 11.084], [-11.964, -1.542, 11.061], [-7.202, -1.559, 11.083], [-5.961, 0.643, 11.421], [-1.206, 0.627, 11.36], [-10.711, 0.617, 11.35], [-8.296, 2.556, 12.353], [-3.636, 2.612, 12.355], [-9.559, -2.124, 12.379], [-8.428, 0.081, 12.642], [-3.693, 0.095, 12.62], [-13.176, 0.096, 12.651], [-6.019, 2.043, 13.514], [-12.047, -2.694, 13.258], [-7.251, -2.791, 13.31], [-1.272, -0.431, 13.906], [-10.77, -0.55, 14.069], [-6.005, -0.585, 13.864], [-8.292, 1.397, 14.845], [-3.712, 1.418, 14.836], [-9.516, -3.367, 14.876], [-3.596, -1.091, 15.13], [-13.351, -1.054, 15.273], [-8.368, -1.069, 15.211], [-6.007, 1.022, 15.779], [-11.935, -2.952, 15.523], [-7.03, -2.995, 15.611], [-13.203, 1.952, 17.504], [-11.373, 0.674, 17.422], [-13.0, 4.162, 17.292], [-15.216, 0.967, 17.527], [-13.37, -0.205, 17.406], [-15.041, 3.177, 17.387], [-17.309, 0.014, 17.193], [-15.418, -1.237, 17.272], [-17.065, 2.269, 17.27], [-19.629, -0.801, 17.271], [-17.759, -2.2, 17.22], [-18.996, 1.342, 17.447], [-21.853, -1.84, 17.458], [-19.916, -3.071, 17.408], [-21.675, 0.294, 17.299], [-14.487, 2.033, 19.226], [-12.591, 0.772, 19.217], [-14.251, 4.235, 19.169], [-16.637, 1.06, 19.156], [-14.702, -0.196, 19.187], [-16.365, 3.281, 19.178], [-18.714, 0.107, 19.154], [-16.826, -1.163, 19.09], [-18.465, 2.35, 19.185], [-20.911, -0.815, 19.151], [-18.989, -2.076, 19.117], [-20.62, 1.369, 19.119], [-12.367, 2.991, 19.2], [-21.167, -3.012, 19.204], [-22.818, 0.457, 19.162], [-13.168, 1.947, 20.969], [-11.272, 0.686, 20.969], [-12.925, 4.154, 20.969], [-15.306, 1.001, 20.969], [-13.41, -0.26, 20.969], [-15.064, 3.208, 20.969], [-17.445, 0.055, 20.969], [-15.549, -1.207, 20.969], [-17.202, 2.262, 20.969], [-19.584, -0.891, 20.969], [-17.688, -2.153, 20.969], [-19.341, 1.316, 20.969], [-21.723, -1.837, 20.969], [-19.827, -3.099, 20.969], [-21.48, 0.37, 20.969], [-14.512, 2.052, 22.754], [-12.616, 0.791, 22.754], [-14.27, 4.26, 22.754], [-16.651, 1.106, 22.754], [-14.755, -0.155, 22.754], [-16.408, 3.313, 22.754], [-18.79, 0.16, 22.754], [-16.894, -1.102, 22.754], [-18.547, 2.367, 22.754], [-20.929, -0.786, 22.754], [-19.033, -2.047, 22.754], [-20.686, 1.421, 22.754], [-12.374, 2.998, 22.754], [-21.172, -2.994, 22.754], [-22.825, 0.475, 22.754]]}, "structure_relaxed_by_DFT": {"cell_angstrom": [[-3.549, 4.73, 0.0], [-10.694, -4.73, 0.0], [0.0, 0.0, 28.254]], "elements": ["Si", "Si", "Si", "Si", "Si", "Si", "Ti", "Ti", "Ti", "Ti", "Ti", "Ti", "Si", "Si", "Si", "Si", "Si", "Si", "Si", "Si", "Si", "Si", "Si", "Si", "Ti", "Ti", "Ti", "Ti", "Ti", "Ti", "Si", "Si", "Si", "Si", "Si", "Si", "Si", "Si", "Si", "Si", "Si", "Si", "Ti", "Ti", "Ti", "Ti", "Ti", "Ti", "Si", "Si", "Si", "Si", "Si", "Si", "Be", "Be", "Be", "Be", "Be", "Be", "Be", "Be", "Be", "Be", "Be", "Be", "Be", "Be", "Be", "Be", "Be", "Be", "Be", "Be", "Be", "Be", "Be", "Be", "Be", "Be", "Be", "Be", "Be", "Be", "Be", "Be", "Be", "Be", "Be", "Be", "Be", "Be", "Be", "Be", "Be", "Be", "Be", "Be", "Be", "Be", "Be", "Be", "Be", "Be", "Be", "Be", "Be", "Be", "Be", "Be", "Be", "Be", "Be", "Be"], "positions_angstrom": [[-4.87, -2.09, 5.5], [-3.672, 2.64, 5.5], [-9.618, -2.09, 5.5], [-7.14, 0.714, 6.138], [-2.392, 0.714, 6.138], [-11.888, 0.714, 6.138], [-5.983, 2.984, 6.47], [-11.929, -1.746, 6.47], [-7.182, -1.746, 6.47], [-4.811, 0.208, 7.251], [-10.757, -4.522, 7.251], [-9.558, 0.208, 7.251], [-8.353, 2.415, 7.841], [-3.605, 2.415, 7.841], [-9.552, -2.315, 7.841], [-2.414, -0.378, 8.609], [-11.909, -0.378, 8.609], [-7.161, -0.378, 8.609], [-6.039, 1.83, 8.888], [-11.986, -2.9, 8.888], [-7.238, -2.9, 8.888], [-4.847, -0.939, 9.843], [-3.648, 3.791, 9.843], [-9.595, -0.939, 9.843], [-8.366, 1.25, 10.164], [-3.618, 1.25, 10.164], [-9.564, -3.48, 10.164], [-6.017, 3.183, 11.065], [-11.983, -1.538, 11.068], [-7.215, -1.556, 11.075], [-5.971, 0.653, 11.392], [-1.22, 0.636, 11.365], [-10.74, 0.627, 11.355], [-8.31, 2.589, 12.298], [-3.64, 2.627, 12.332], [-9.567, -2.11, 12.348], [-8.422, 0.096, 12.62], [-3.687, 0.104, 12.602], [-13.172, 0.12, 12.691], [-6.019, 2.034, 13.492], [-12.003, -2.708, 13.311], [-7.101, -2.787, 13.364], [-1.296, -0.482, 13.914], [-10.762, -0.572, 14.036], [-6.012, -0.548, 13.798], [-8.354, 1.359, 14.866], [-3.776, 1.394, 14.829], [-9.616, -3.387, 15.012], [-3.629, -1.144, 15.068], [-13.315, -1.132, 15.203], [-8.27, -1.179, 15.062], [-6.043, 0.978, 15.748], [-12.086, -3.203, 15.569], [-7.099, -3.301, 15.67], [-13.159, 1.797, 17.539], [-11.362, 0.528, 17.499], [-12.996, 4.019, 17.092], [-15.127, 0.828, 17.506], [-13.308, -0.333, 17.358], [-14.972, 3.017, 17.242], [-17.183, -0.059, 17.039], [-15.364, -1.375, 17.014], [-17.038, 2.176, 17.253], [-19.612, -0.951, 17.135], [-17.771, -2.299, 17.156], [-18.972, 1.211, 17.384], [-21.847, -1.988, 17.372], [-19.924, -3.194, 17.368], [-21.661, 0.154, 17.238], [-14.447, 1.875, 19.207], [-12.548, 0.615, 19.214], [-14.176, 4.064, 19.12], [-16.592, 0.912, 19.131], [-14.652, -0.363, 19.138], [-16.294, 3.131, 19.129], [-18.661, -0.049, 19.085], [-16.766, -1.31, 18.995], [-18.423, 2.198, 19.134], [-20.851, -0.969, 19.076], [-18.95, -2.232, 19.067], [-20.572, 1.217, 19.066], [-12.307, 2.831, 19.17], [-21.107, -3.162, 19.188], [-22.773, 0.305, 19.117], [-13.117, 1.802, 20.933], [-11.221, 0.54, 20.933], [-12.874, 4.009, 20.933], [-15.256, 0.856, 20.933], [-13.36, -0.406, 20.933], [-15.013, 3.063, 20.933], [-17.394, -0.091, 20.933], [-15.498, -1.352, 20.933], [-17.152, 2.117, 20.933], [-19.533, -1.037, 20.933], [-17.637, -2.298, 20.933], [-19.29, 1.171, 20.933], [-21.672, -1.983, 20.933], [-19.776, -3.244, 20.933], [-21.429, 0.225, 20.933], [-14.462, 1.907, 22.718], [-12.566, 0.645, 22.718], [-14.219, 4.114, 22.718], [-16.601, 0.961, 22.718], [-14.705, -0.301, 22.718], [-16.358, 3.168, 22.718], [-18.739, 0.014, 22.718], [-16.843, -1.247, 22.718], [-18.497, 2.222, 22.718], [-20.878, -0.932, 22.718], [-18.982, -2.193, 22.718], [-20.635, 1.276, 22.718], [-12.323, 2.853, 22.718], [-21.121, -3.139, 22.718], [-22.774, 0.33, 22.718]]}, "notes_on_the_results": {"warnings": ["By PET-MAD's energies of known phases, these two would react, by 0.03 eV an atom. This is their contact before any new phase has grown."]}, "run_times": ["search of a film's placings with PET-MAD (114 atoms): 85 s on 16 vCPUs (Intel Xeon).", "r²SCAN+rVV10 relaxation of a slab, 5 runs (54 to 114 atoms): 41 to 286 s each on 16 vCPUs (AMD EPYC, Intel Xeon)."]}